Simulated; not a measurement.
{"title": "SiH₂(g) + H* → SiH₃*, at a surface N atom on H-covered InN(000-1)", "sort": "insertion in a surface bond", "process": "epitaxy on InN from the vapour, or its doping, pretreatment or contamination", "equation": "SiH₂(g) + H* → SiH₃*", "surface": "H-covered InN(000-1): the face that ends in N. Three top atoms in four bear H. The site is a surface N atom. In the equation, * marks a group on the surface.", "molecules": ["silylene"], "series": [{"series": "insertion in a surface bond, as the crystal changes (reaction: SiH₂(g) + H* → SiH₃*; face: (000-1); cover of the other sites: H)", "what_changes": "the crystal", "here": "InN, at a surface N atom, with one top atom in four uncovered"}, {"series": "insertion in a surface bond, as the reaction changes (crystal: InN; face: (000-1); cover of the other sites: H; at a surface N atom, with one top atom in four uncovered)", "what_changes": "the reaction", "here": "SiH₂(g) + H* → SiH₃*"}, {"series": "insertion in a surface bond, as the face changes (reaction: SiH₂(g) + H* → SiH₃*; crystal: InN; cover of the other sites: H)", "what_changes": "the face", "here": "(000-1), at a surface N atom, with one top atom in four uncovered"}], "method": {"slab": "The slab has 8 atomic layers, and was built at the bulk's r²SCAN+rVV10 lattice constants. Its lowest two layers are held, as is the underside's ending of H on three dangling bonds in four and NH₃ on the fourth. The top's reconstruction and cover were chosen, and weren't tested against others. For this record DFT relaxed all but the 45 held atoms of the slab's 126 (In₄₈N₅₁H₂₇), in a periodic cell of 12.25 by 12.25 Å at 120° (1.30 nm²) that is 27.5 Å high.", "dft": "Plane-wave PAW DFT in our DFT code, with a cutoff of 510 eV (around which the plane waves fade out), a 2×2 mesh of k-points shifted from Γ by 0.5 and 0.5 of a step, Gaussian smearing of 0.02 eV and a dipole correction. Each gas is one molecule in a box, at the same cutoff. Structures were converged on r²SCAN+rVV10's own forces, to 0.03 eV/Å unless a doubt says otherwise, by our optimiser, in which a learned potential only chooses the next point. Each energy is then a single point with a search for lower electronic states, magnetic ones included. The values in HSE06-D3(BJ), rev-vdW-DF2 and RPBE are such single points on r²SCAN+rVV10's structures, and not those methods' own minima or saddles. RPBE has no dispersion term, so can put a state that dispersion binds, as it does a large adsorbed molecule, far too high.", "search": "Paths were searched with the potential PET-MAD (PET-MAD-S 1.6, learned from r²SCAN without spin), with D3(BJ) added. From 1 choice of reacting atoms it relaxed 105 poses with the bonds half made, tried to climb from 14 of them to saddles, and drove the bonds from 10 other starts, and found 10 paths, repeats included. 3 of the lowest paths were then tried in DFT. The record gives one that runs downhill from the gas if there is one, and otherwise the lowest, preferring those without side reactions. Each saddle has a negative curvature in DFT, and was followed down on both sides. A lower path, or another reaction altogether, may exist. Any barrier between the gas and the path's start wasn't searched for in DFT.", "zero_point_terms": "They are harmonic, from the vibrations of 8 atoms at and around the reacting bonds, with all the others held. Each is for r²SCAN+rVV10's own states, and needn't suit a method whose value is between others. ", "warnings": "The optimiser's points go through the program's interface for dynamics, which can warn of a trajectory's energy whenever the search jumps to an unrelated structure. A real change of electronic state at a given structure shows against its single point, and is then listed as a doubt."}, "known_errors": ["This sort of step hasn't been checked against measurements. Where 17 of our saddles' energies from the gas were set against experiments, mostly for small molecules on silicon and metals, r²SCAN+rVV10 was off by 0.38 eV on average (70% of their mean size), and too low in 16. On the same structures the error was 0.30 eV (55%) in rev-vdW-DF2, 0.28 eV (51%) in RPBE.", "In 94 random steps of this kind, a second search with two to four times the tries found a path more than 0.1 eV lower, or one with no barrier, in 6, where barriers averaged 1.0 eV. Six slower ones hadn't ended, and neither search can find a mechanism that wasn't among its routes.", "On our structures, mostly of non-metals, VASP's single points repeated 133 of r²SCAN+rVV10's barriers to 0.008 eV on average (1% of their mean size), and 159 reaction energies to 0.012 eV (1%). A finer k-mesh moved such values by under 0.01 eV on average (under 1%), and by 0.17 eV at most.", "Energies are electronic ones, extrapolated to no smearing, with no zero-point, thermal or entropy terms and no spin–orbit coupling. They hold for this slab and coverage, and the slab's size wasn't varied for this case."], "doubts": ["Some of these results are doubtful; see the notes after them."], "reacting_bonds": {"site_and_mechanism": "the Si atom enters the N–H bond", "bonds_to_form": ["Si127–N6", "Si127–H125"], "bonds_to_break": ["N6–H125"]}, "outcome": "One saddle was found on the path.", "values": [{"quantity": "barrier"}, {"quantity": "saddle's energy from the gas"}, {"quantity": "reverse barrier"}, {"quantity": "adsorption energy", "definition": "The energy of the adsorbed complex less that of the reactants apart. It's negative where the gas binds. In that state N6–Si127 formed already, though none of the step's bonds has parted. The value includes a change of the surface's own, in which N6–In16 and N6–In17 parted. Only places near the reacting sites were searched.", "eV": {"r²SCAN+rVV10": -3.71, "HSE06-D3(BJ)": -3.72, "rev-vdW-DF2": -3.48, "RPBE": -3.07}, "agreement": "The slab's 3 methods with dispersion agree on the sign, and span 0.24 eV, or 6% of r²SCAN+rVV10's value. RPBE, without dispersion, has the same sign as r²SCAN+rVV10.", "zero_point_term_to_add_eV": {"r²SCAN+rVV10": 0.16}}, {"quantity": "reaction energy", "definition": "The energy of the path's end less that of the reactants apart. It's negative where the step releases energy. The product is the minimum in which this path ends, and may not be the lowest.", "eV": {"r²SCAN+rVV10": -3.32, "HSE06-D3(BJ)": -3.29, "rev-vdW-DF2": -2.99, "RPBE": -2.52}, "agreement": "The slab's 3 methods with dispersion agree on the sign, and span 0.33 eV, or 10% of r²SCAN+rVV10's value. RPBE, without dispersion, has the same sign as r²SCAN+rVV10.", "zero_point_term_to_add_eV": {"r²SCAN+rVV10": 0.09}}], "states": {"about": "All of these are r²SCAN+rVV10's, unless a key names another method. An atom's number is its place in the cell, and a bonded neighbour is any atom within about 1.3 times the sum of the covalent radii, which at a saddle can be a mere contact. Energies count from the surface before the step, with any arriving gas far away. An imaginary wavenumber is from DFT's curvature along a direction that the optimiser's model gave, so its size is a lower limit. Stiff vibrations are the harmonic ones above 1300 cm⁻¹, of the atoms around the reacting bonds alone. A slab's gap and edges are those of the whole thin slab at its k-points, surface states and underside included, so they aren't the material's own. Those points omit Γ, so they can overstate even the slab's gap, and serve only to compare states. Where a molecule has no bound empty level, its LUMO is a state of its box. The dipole is the whole cell's, and is positive where its positive end is on top.", "in_order": [{"state": "the surface before the step", "is": "a minimum", "lengths_Å": {"N6–H125": 1.02}, "stiff_vibrations_per_cm": [3434], "bonded_neighbours_Å": {"N6": "H125 1.02, In17 2.16, In16 2.17, In20 2.17", "H125": "N6 1.02"}, "bader_charges_e": {"N6": -1.41, "H125": 0.34}, "gap_eV": {"r²SCAN+rVV10": 1.37, "HSE06-D3(BJ)": 1.98}, "band_edges_from_the_vacuum_eV": {"r²SCAN+rVV10": {"highest_filled": -4.44, "lowest_empty": -3.08}, "HSE06-D3(BJ)": {"highest_filled": -4.82, "lowest_empty": -2.84}}, "dipole_e_Å": 0.2}, {"state": "the arriving gas", "is": "a molecule of SiH₂", "stiff_vibrations_per_cm": [2040, 2044], "bonded_neighbours_Å": {"Si127": "H129 1.52, H128 1.52"}, "bader_charges_e": {"Si127": 1.38}, "homo_lumo_gap_eV": {"r²SCAN+rVV10": 2.58, "HSE06-D3(BJ)": 3.01}}, {"state": "the adsorbed complex", "is": "a minimum off the path, the lowest that was found with the gas whole, which may lie at another site", "energy_eV": -3.71, "lengths_Å": {"Si127–N6": 1.69, "Si127–N10": 1.74}, "stiff_vibrations_per_cm": [2056, 2085, 3578], "bonded_neighbours_Å": {"N6": "H125 1.01, Si127 1.69, In20 2.19", "N10": "Si127 1.74, In24 2.12, In22 2.15, In20 2.30", "Si127": "H129 1.51, H128 1.51, N6 1.69, N10 1.74"}, "bader_charges_e": {"N6": -1.76, "N10": -1.88, "Si127": 2.99, "sum over the atoms from the gas": 1.52}, "gap_eV": {"r²SCAN+rVV10": 1.26, "HSE06-D3(BJ)": 1.76}, "dipole_e_Å": -0.02, "other_bonds_since_the_reactants": "N10–Si127 formed, and N6–In16 and N6–In17 parted"}, {"state": "the path's start", "is": "a minimum", "energy_eV": -0.82, "lengths_Å": {"Si127–N6": 1.83, "Si127–H125": 2.31, "N6–H125": 1.02}, "other_bonds_since_the_reactants": "In17–Si127 formed, and N6–In17 parted"}, {"state": "the saddle", "is": "a saddle", "lengths_Å": {"Si127–N6": 1.98, "Si127–H125": 1.59, "N6–H125": 1.3}, "angles_deg": {"H125–N6–Si127": 53, "N6–H125–Si127": 86}, "imaginary_wavenumber_per_cm": 1336, "stiff_vibrations_per_cm": [1872, 2111, 2125], "bonded_neighbours_Å": {"N6": "H125 1.30, Si127 1.98, In16 2.23, In20 2.23, In17 2.24", "H125": "N6 1.30, Si127 1.59", "Si127": "H128 1.50, H129 1.50, H125 1.59, N6 1.98"}, "bader_charges_e": {"N6": -1.6, "H125": -0.04, "Si127": 1.88, "sum over the atoms from the gas": 0.47}, "gap_eV": {"r²SCAN+rVV10": 1.16, "HSE06-D3(BJ)": 1.68}, "dipole_e_Å": -0.2}, {"state": "the path's end", "is": "a minimum", "energy_eV": -3.32, "lengths_Å": {"Si127–N6": 1.74, "Si127–H125": 1.49, "N6–H125": 2.67}, "stiff_vibrations_per_cm": [2150, 2171, 2179], "bonded_neighbours_Å": {"N6": "Si127 1.74, In17 2.18, In16 2.21, In20 2.21", "H125": "Si127 1.49", "Si127": "H128 1.49, H129 1.49, H125 1.49, N6 1.74"}, "bader_charges_e": {"N6": -1.88, "H125": -0.71, "Si127": 2.88, "sum over the atoms from the gas": 1.46}, "gap_eV": {"r²SCAN+rVV10": 1.35, "HSE06-D3(BJ)": 2.0}, "dipole_e_Å": -0.03}]}, "structures": {"about": "Positions in Å of the reacting groups and the atoms that hold them, with the vacuum along +z. The slab is periodic in its plane, so two bonded atoms may be printed a cell apart. The minima and saddles are r²SCAN+rVV10's.", "the path's start": "N6 4.90 3.53 18.12; In16 5.15 1.65 17.05; In17 1.88 3.54 17.21; In20 5.14 5.42 17.05; H125 5.82 3.54 18.55; Si127 3.71 3.53 19.52; H128 2.84 2.36 19.08; H129 2.78 4.62 19.02", "the saddle": "N6 4.13 3.54 17.82; In16 5.06 1.67 17.03; In17 2.06 3.54 16.97; In20 5.06 5.40 17.03; H125 5.04 3.55 18.75; Si127 3.84 3.52 19.78; H128 2.96 2.32 19.98; H129 2.92 4.69 20.00", "the path's end": "N6 4.08 3.54 17.77; In16 5.06 1.71 17.03; In17 2.04 3.54 16.98; In20 5.07 5.37 17.03; H125 5.42 3.57 20.07; Si127 4.04 3.54 19.50; H128 3.36 2.33 20.05; H129 3.32 4.73 20.04"}, "notes_on_the_results": {"doubts": ["The path's start lies 2.89 eV above the adsorbed complex. No path up to it was converged, so a higher saddle may lie there. Or a much easier way may start from that complex.", "The single point of the arriving gas has a force of 0.24 eV/Å, where the run that made its structure had 0.01."]}, "run_times": ["relaxations with the learned potential PET-MAD and D3(BJ) (126 atoms): 24 s on 8 vCPUs (Intel Xeon).", "search for the step's paths with the learned potential PET-MAD and D3(BJ) (129 atoms): 3,016 s on 16 vCPUs (Intel Xeon).", "r²SCAN+rVV10 relaxation in our DFT code, with the learned potential PET-MAD choosing the steps, 2 runs (126 to 129 atoms): 94 to 264 s each on 16 vCPUs (AMD EPYC).", "r²SCAN+rVV10 single point in our DFT code, with a search for lower electronic states, 5 runs (126 to 129 atoms): 178 to 322 s each on 16 vCPUs (AMD EPYC, AMD EPYC 9755, Intel Xeon 6975P-C).", "r²SCAN+rVV10 relaxation of a molecule in our DFT code, with the learned potential PET-MAD choosing the steps (3 atoms): 16 s on 8 vCPUs (AMD EPYC).", "r²SCAN+rVV10 single point of a molecule in our DFT code, with a search for lower electronic states (3 atoms): 55 s on 8 vCPUs (AMD EPYC).", "r²SCAN+rVV10 search for saddles and their ends in our DFT code, with the learned potential PET-MAD choosing the steps (129 atoms): 5,005 s on 16 vCPUs (Intel Xeon).", "rev-vdW-DF2 single point of a molecule in our DFT code, with a search for lower electronic states (3 atoms): 14 s on 8 vCPUs (AMD EPYC).", "RPBE single point of a molecule in our DFT code, with a search for lower electronic states (3 atoms): 8 s on 8 vCPUs (AMD EPYC).", "HSE06-D3(BJ) single point of a molecule in our DFT code, with a search for lower electronic states (3 atoms): 20 s on 8 vCPUs (AMD EPYC).", "rev-vdW-DF2 single point in our DFT code, with a search for lower electronic states (126 atoms): 90 s on 16 vCPUs (AMD EPYC).", "RPBE single point in our DFT code, with a search for lower electronic states (126 atoms): 94 s on 16 vCPUs (AMD EPYC).", "HSE06-D3(BJ) single point in our DFT code, with a search for lower electronic states (126 atoms): 34 s on one H100.", "rev-vdW-DF2 single points on 3 structures in our DFT code, with a search for lower electronic states (129 atoms): 656 s on 16 vCPUs (Intel Xeon).", "RPBE single points on 3 structures in our DFT code, with a search for lower electronic states (129 atoms): 422 s on 16 vCPUs (AMD EPYC 9755).", "HSE06-D3(BJ) single points on 3 structures in our DFT code, with a search for lower electronic states (129 atoms): 84 s on one H100.", "r²SCAN+rVV10 force constants by finite differences in our DFT code, 4 runs (126 to 129 atoms): 978 to 1,275 s each on 16 vCPUs (AMD EPYC, Intel Xeon).", "r²SCAN+rVV10 force constants by finite differences in our DFT code (3 atoms): 43 s on 8 vCPUs (AMD EPYC)."]}